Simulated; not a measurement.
{"formula": "K2LiTiBr6", "space_group": "P2_1/c", "property": "magnetic ground state among collinear orders", "method": {"name": "r²SCAN+U+rVV10 (U = 1.4 eV on Ti)", "program": "dft", "known_error": "On oxides and halides with a U in our tests, it told rightly whether a magnet has a net moment or is an antiferromagnet in 158 of 184, missed measured ordered moments by 0.3 μB on average, and gave an order to 10 of 11 that really have none. Its competing phases and elements may have used any of our builds. Put on one zero, their energies agreed within 0.13 meV per atom in nine of ten, but about one magnetic run in fifty ended in another state."}, "notes": ["The moments are spins alone, and a site's is that within a sphere whose radius is about 0.4 of its atom's shortest bond.", "In our tests on five chlorides and bromides, the gap in r²SCAN with a U was up to 1.5 eV too narrow.", "A U can give moments to a compound with one d electron that really has none, as it does the metal SrVO₃, and VO₂, whose ions really pair."], "caution": "Some of these results are doubtful; see the notes after them.", "values": {"magnetic_order": "ferromagnetic", "kind_of_order_is_decided_in_this_method": false, "net_moment_μB_per_formula_unit": 1.0, "magnetisation_T": 0.042, "site_moments_μB": {"Ti": 0.89}, "list_of_orders": [{"order": "parallel spins", "energy_meV_per_magnetic_atom": 0}, {"order": "spins opposed in all of the Ti–Ti pairs at 7.21 Å, half at 7.35 Å and none at 7.49 Å", "energy_meV_per_magnetic_atom": 0.3}, {"order": "spins opposed in none of the Ti–Ti pairs at 7.21 Å, half at 7.35 Å and none at 7.49 Å", "energy_meV_per_magnetic_atom": 0.3}, {"order": "spins opposed in none of the Ti–Ti pairs at 7.21 Å, half at 7.35 Å and all at 7.49 Å", "energy_meV_per_magnetic_atom": 0.4}]}, "structure": {"cell": {"a": 7.21, "b": 7.491, "c": 12.652, "beta": 124.82}, "sites": [["K", "4e", 0.2277, 0.069, 0.7517], ["Li", "2a", 0, 0, 0], ["Ti", "2d", 0.5, 0, 0.5], ["Br", "4e", 0.1681, 0.1938, 0.4623], ["Br", "4e", 0.2697, 0.7077, 0.4645], ["Br", "4e", 0.3337, 0.0042, 0.2572]], "relaxed_in": "r²SCAN+U+rVV10 (U = 1.4 eV on Ti)", "starting_structure": "a calculated one from the Alexandria database"}, "ground_state": {"method": "r²SCAN+U+rVV10", "program": "dft", "energy_above_hull_meV_per_atom": 0}, "notes_on_the_results": {"notes": ["By their coarse meshes of k-points, the list's energies can be several meV off.", "The magnetic order is undecided, since the lowest states are too close to rank with confidence. One of them has opposed spins and no net moment, and the values are for another. The spins lie 7.2 Å or more apart and hardly couple, so they would be paramagnetic at all but the lowest temperatures.", "This is the lowest state found from nine collinear starts. The list's distances and energies, per Ti, are from rougher runs with fewer k-points, on the structure relaxed from parallel spins. With the full k-points, and relaxed only where that promised a gain, the best other state lies 0.3 meV per Ti higher. The gap depends on the order: in r²SCAN+U+rVV10 and on the same k-points, another state, with opposed spins and no net moment, has a gap that is 0.07 eV wider. The list leaves out further states, from +0.5 up.", "The electrons with a U may settle in several states, and this is the lowest that a search found in this cell."]}}